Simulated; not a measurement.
{"formula": "Rb2Cu2PuS4", "space_group": "C2/m", "property": "magnetic ground state among collinear orders", "method": {"name": "r²SCAN", "program": "dft", "known_error": "On compounds of Ce, Yb and the actinides in our tests, it told rightly whether a magnet has a net moment or is an antiferromagnet in 29 of 41, and gave moments to 30 of 43 that have no magnetic order."}, "notes": ["The moments are spins alone, and a site's is that within a sphere whose radius is about 0.4 of its atom's shortest bond.", "A label such as S1 counts that element's sites, in the structure's order.", "The values with spin–orbit coupling rest on a further run, with no atom moved and the spins started along c. All the others leave it out. A small change in an actinide's spin doesn't show that the coupling matters little.", "A partly filled 5f shell has several states in r²SCAN, and a calculation can end in one that is up to 0.1 eV per atom above the lowest, with another gap and another ranking of the magnetic orders.", "The moments on plutonium are the spins alone, without the orbital moment, which opposes the spin and is usually as large or larger. The real moments on plutonium, and their order, may be quite different, or they may vanish. With five 5f electrons plutonium's real moment is about 1 μB at most, and with six it is zero, so a larger spin here doesn't mean a larger real moment.", "r²SCAN puts the filled 5f levels of plutonium too high and the empty ones too low, so the real gap may be much wider than r²SCAN's."], "caution": "Some of these results are doubtful; see the notes after them.", "structure": {"cell": {"a": 14.458, "b": 3.993, "c": 7.775, "beta": 109.19}, "sites": [["Rb", "4i", 0.1368, 0, 0.5611], ["Cu", "4i", 0.3199, 0, 0.0171], ["Pu", "2a", 0, 0, 0], ["S", "4i", 0.1974, 0, 0.1598], ["S", "4i", 0.4774, 0, 0.2231]], "relaxed_in": "r²SCAN", "starting_structure": "a calculated one from the Alexandria database"}, "values": {"magnetic_order": "antiferromagnetic", "kind_of_order_is_decided_in_this_method": false, "net_moment_μB_per_formula_unit": 0.0, "site_moments_μB": {"Cu": [0.09, -0.09, 0.02, -0.02], "Pu": [4.21, -4.21], "S1": [0.07, -0.07], "S2": [0.06, -0.06, 0.0]}, "with_spin_orbit": {"sizes_of_spin_moments_μB": {"Pu": 3.97}}, "without_it_on_the_same_k_points": {"sizes_of_spin_moments_μB": {"Pu": 4.21}}, "list_of_orders": [{"order": "the ground state's order (spins opposed in half of the Pu–Pu pairs at 3.99 Å and half at 7.78 Å)", "energy_meV_per_magnetic_atom": -0.9}, {"order": "spins opposed in half of the Pu–Pu pairs at 3.99 Å and all at 7.78 Å", "energy_meV_per_magnetic_atom": -0.9}, {"order": "spins opposed in half of the Pu–Pu pairs at 3.99 Å and none at 7.78 Å", "energy_meV_per_magnetic_atom": -0.7}, {"order": "spins opposed in none of the Pu–Pu pairs at 3.99 Å and all at 7.78 Å", "energy_meV_per_magnetic_atom": -0.4}, {"order": "parallel spins", "energy_meV_per_magnetic_atom": 0}, {"order": "spins opposed in all of the Pu–Pu pairs at 3.99 Å and all at 7.78 Å", "energy_meV_per_magnetic_atom": 0.5}]}, "ground_state": {"method": "r²SCAN", "program": "dft", "energy_above_hull_meV_per_atom": 0}, "notes_on_the_results": {"notes": ["By their coarse meshes of k-points, the list's energies can be several meV off.", "The magnetic order is undecided, since the lowest states are too close to rank with confidence. One of them has a net moment of 4.0 μB per formula unit, and the values are for another. Spins are opposed in half of the Pu–Pu pairs at 3.99 Å. The spins form (111) layers 3.3 Å apart, two up and two down.", "This is the lowest state found from ten collinear starts. The list's distances and energies, per Pu, are from rougher runs with fewer k-points, on the structure relaxed from parallel spins. With the full k-points, and relaxed only where that promised a gain, this state lies 0.8 meV per Pu below parallel spins. Relaxing this order promised next to no gain, so its structure is the one to which the parallel start relaxed. The gap depends on the order: in r²SCAN and on the same k-points, another state, with a net moment of 4.0 μB per formula unit, has a gap that is 0.11 eV narrower. The list leaves out further states, from −0.2 up.", "The ground state's band edges weren't searched for again with spin–orbit coupling, so its gap with that may be too wide.", "A run with spin–orbit coupling can settle in several states, so it was started both afresh and from the saved density of a run without the coupling. The start from the density gives the values with the coupling, since it ended 22 meV per Pu atom below the fresh start, which had a gap of 0.18 eV. These starts can't rule out a still lower state. Each run that read the density was on the DFT code, and its time includes a repeat of the run that saved it."]}}